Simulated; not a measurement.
{"conductor": "CuAl2 (θ phase)", "boundary": "(211) twin boundary", "disorientation_deg": 68, "guest": "C as an interstitial", "series": ["The resistance that guests add to the (211) twin boundary of CuAl2 (θ phase)", "The resistance that C adds to conductors' grain boundaries"], "method": "Landauer transmission at zero bias between two semi-infinite perfect crystals, from plane-wave PAW DFT in our DFT code, in r²SCAN, PBEsol and LAK (the meta-GGA of Lebeda, Aschebrock and Kümmel), all on one structure. The junction's potential comes from a slab of 121 atoms, with about 15 Å or more of each crystal, k-points that span 38 Å or more, a Gaussian smearing of 0.1 eV and no search for lower electronic states. Each crystal's potential comes from a bulk run of its own. The plane waves fade out smoothly around 450 eV in r²SCAN, 390 eV in PBEsol and 570 eV in LAK. The conductance per area, G, is averaged over the electrons' energies at 300 K, with the atoms at rest, and is summed over 1,062 inequivalent k-points in r²SCAN, which the program refined. With G₁ and G₂ the perfect crystals' ballistic conductances, the specific resistance is 1/G − (1/G₁ + 1/G₂)/2, a formula that takes the arriving electrons' directions to be randomised. 1 fΩ m² is 10⁻¹⁵ Ω m². Those sizes and methods are of the cell with 2.71 guests per nm². The clean boundary has the same cutoffs, in its own repeat.", "structure_found_by": "The clean boundary is flat, ordered and at 0 K. 873 trials on interatomic potentials, ranked by the learned potential PET-MAD, proposed its forms, at the crystal's own composition. r²SCAN relaxed the best in a periodic bicrystal, whose boundaries are about 14 Å apart, and this is the lowest that ended soundly, or the simplest that ties with it. It was then set between two perfect crystals at r²SCAN's lattice, which were held at the offset of that bicrystal's grains, and r²SCAN relaxed the 19 Å between them again, in a slab with about 7 Å or more of each. At 1.36 guests per nm², a learned potential proposed the guest's sites, r²SCAN relaxed 6 of them, and the lowest sound one was taken. Each denser cell starts from that site in a smaller repeat, with no new search, so it needn't be the lowest form at its coverage, and whether it would form wasn't calculated. Every cell was relaxed as a bicrystal with guests at one of its two boundaries, whose grains could part and slide, and then between perfect crystals as the clean one was. The guests are an ordered array, and not a random one. The dilute guest had no moment over 0.1 μB, so no cell has spin.", "tests": "On 15 ordered grain boundaries in 11 conductors, 25 Å of each crystal in the slab changed the resistance by at most 0.5%. Relaxing a region about 10 Å thicker around each of those boundaries changed its resistance by at most 2%. As a second code, SIESTA with TBtrans repeated 200 of our smaller ordered boundaries in PBEsol, on the same structures and by the same formula. Of those, 95 had a guest, and 183 were drawn at random. It gave no result on 2 more. Our DFT code's whole resistance differed from SIESTA's by a median 1.3%, and by at most 20%. In seven null tests, in which the guest was the host's own atom in a shaken supercell, the resistance came within 1.5% of the clean boundary's, and our margin for a real change is twice that. Without the refined run, what the guests add in the main method moved by a median 0.2% of the clean boundary's resistance, and by at most 3%, in 51 cells of 19 cases. A null test at copper's coherent twin was then 3.6% off, so without that run the margin is 7% at a boundary that reflects under a tenth.", "lab_check": "We found no usable measurement of what a known amount of an impurity adds to a boundary's resistance. On elemental metals' clean boundaries this method missed its lab check, as in earlier studies, since real polycrystals resisted up to several times as much.", "doubts": ["Some of these results are doubtful; see the notes after them."], "the_dilute_site": {"about": "In r²SCAN, PBEsol and RPBE, on r²SCAN's structures, scaled to each method's lattice, at a fixed length and at 0 K. A negative energy favours the boundary over the guest's lowest such site in the bulk. In 20 tests, twice the area moved such an energy by about 0.04 eV on average (3 to 6% of the mean size), and by 0.2 eV at most. The lab check above isn't of these energies.", "sort": "an added atom", "distance_from_the_boundary's_plane_A": 0.07}, "by_coverage": [{"guests_per_nm2": 1.36, "guests'_spacing_along_their_rows_and_between_those_A": [8.4, 8.8], "doubts": ["Some of these results are doubtful; see the notes after them."], "results": {"r²SCAN": {"specific_resistance_fOhm_m2": 1.02, "conductance_per_fOhm_m2": 0.4824, "perfect_crystal's_ballistic_conductance_per_fOhm_m2": 0.952, "percent_of_channels_reflected": 49.3, "program's_estimate_of_the_k_sum's_error_in_the_conductance_percent": 0.8}, "PBEsol": {"specific_resistance_fOhm_m2": 0.967, "conductance_per_fOhm_m2": 0.5049, "perfect_crystal's_ballistic_conductance_per_fOhm_m2": 0.987, "percent_of_channels_reflected": 48.8, "program's_estimate_of_the_k_sum's_error_in_the_conductance_percent": 0.8}, "LAK": {"specific_resistance_fOhm_m2": 1.06, "conductance_per_fOhm_m2": 0.4699, "perfect_crystal's_ballistic_conductance_per_fOhm_m2": 0.933, "percent_of_channels_reflected": 49.6, "program's_estimate_of_the_k_sum's_error_in_the_conductance_percent": 0.7}}, "clean_boundary's_specific_resistance_fOhm_m2": {"r²SCAN": 0.914, "PBEsol": 0.867, "LAK": 0.948}, "added_resistance_fOhm_m2": {"r²SCAN": 0.109, "PBEsol": 0.1, "LAK": 0.108}, "added_as_percent_of_the_clean": {"r²SCAN": 12, "PBEsol": 12, "LAK": 11}, "agreement": "All 3 methods with a value have it raise the resistance, by 11% to 12%.", "in_r²SCAN": {"guest's_neighbours_within_1.25_times_its_shortest_bonds_A": {"Al": [2.07, 2.08, 2.11, 2.12, 2.13, 2.24]}, "widening_over_the_clean_boundary_A": 0.02, "grains'_slide_from_the_start_A": 0.16, "largest_change_in_a_distance_under_3.5_A_from_the_start_A": 0.08, "guest's_Bader_charge_e": "left out, as the program doubted its basins"}, "notes_on_the_results": {"doubts": ["In r²SCAN and PBEsol and LAK this cell or the clean one lacks the second, refined self-consistent run, so their difference is less sure."]}}, {"guests_per_nm2": 2.71, "guests'_spacing_along_their_rows_and_between_those_A": [4.9, 7.6], "doubts": ["Some of these results are doubtful; see the notes after them."], "results": {"r²SCAN": {"specific_resistance_fOhm_m2": 1.12, "conductance_per_fOhm_m2": 0.4611, "perfect_crystal's_ballistic_conductance_per_fOhm_m2": 0.951, "percent_of_channels_reflected": 51.5, "program's_estimate_of_the_k_sum's_error_in_the_conductance_percent": 0.7}, "PBEsol": {"specific_resistance_fOhm_m2": 1.04, "conductance_per_fOhm_m2": 0.4867, "perfect_crystal's_ballistic_conductance_per_fOhm_m2": 0.987, "percent_of_channels_reflected": 50.7, "program's_estimate_of_the_k_sum's_error_in_the_conductance_percent": 0.7}, "LAK": {"specific_resistance_fOhm_m2": 1.16, "conductance_per_fOhm_m2": 0.4488, "perfect_crystal's_ballistic_conductance_per_fOhm_m2": 0.932, "percent_of_channels_reflected": 51.8, "program's_estimate_of_the_k_sum's_error_in_the_conductance_percent": 0.7}}, "clean_boundary's_specific_resistance_fOhm_m2": {"r²SCAN": 0.914, "PBEsol": 0.867, "LAK": 0.948}, "added_resistance_fOhm_m2": {"r²SCAN": 0.203, "PBEsol": 0.174, "LAK": 0.207}, "added_as_percent_of_the_clean": {"r²SCAN": 22, "PBEsol": 20, "LAK": 22}, "agreement": "All 3 methods with a value have it raise the resistance, by 20% to 22%.", "in_r²SCAN": {"guest's_neighbours_within_1.25_times_its_shortest_bonds_A": {"Al": [2.03, 2.08, 2.11, 2.11, 2.13, 2.29]}, "widening_over_the_clean_boundary_A": 0.02, "grains'_slide_from_the_start_A": 0.45, "largest_change_in_a_distance_under_3.5_A_from_the_start_A": 0.36, "guest's_Bader_charge_e": -3.32}, "notes_on_the_results": {"doubts": ["From its start at the searched site the grains slid by 0.5 Å, and neighbours' distances changed by up to 0.4 Å. So the boundary has changed its form, and the added resistance includes that.", "In r²SCAN and PBEsol and LAK this cell or the clean one lacks the second, refined self-consistent run, so their difference is less sure."]}}], "the_boundary": {"about": "In r²SCAN, for the clean boundary in the periodic bicrystal. A bond joins unlike atoms within 3.2 Å. An atom is disturbed if its neighbours lie, as a root mean square, over a tenth of the shortest bond from their places in either grain.", "lattice_constants_A": [6.001, 6.001, 4.8], "energy_J_m2": 0.283, "excess_volume_A3_per_A2": 0.0, "repeat's_area_A2": 36.9, "the_boundary's_plane_is": "no mirror or glide plane", "disturbed_atoms_per_nm2": 35.2, "net_bonds_missing_per_nm2": 2.7, "shortest_distances_A": {"bicrystal": {"Al–Al": 2.63, "Al–Cu": 2.45, "Cu–Cu": 2.38}, "bulk": {"Al–Al": 2.7, "Al–Cu": 2.56, "Cu–Cu": 2.4}}}, "structure_at_2.71_guests_per_nm2": {"guest's_place_among_the_atoms_between_counted_from_0": 24, "repeat_in_the_plane_A": [[7.6847, 0.0, 0.0], [0.8445, 4.8015, 0.0]], "lower_crystal": {"fills_the_heights_below_A": 4.829, "vectors_A": [[0.8445, 4.8015, 0.0], [-7.6847, 0.0, 0.0], [-3.8423, -1.8753, 2.3425]], "atoms_A": [["Cu", 8.473, 4.651, 6.586], ["Cu", 6.974, 6.114, 7.758], ["Al", 12.312, 5.251, 8.291], ["Al", 6.977, 3.638, 8.395], ["Al", 9.969, 3.107, 7.97], ["Al", 9.32, 5.782, 8.716]]}, "atoms_between_A": [["Cu", 2.291, 3.189, 5.408], ["Al", 5.291, 0.184, 5.625], ["Al", 7.634, 2.317, 5.95], ["Al", 2.29, 0.712, 6.05], ["Al", 4.635, 2.855, 6.374], ["Cu", 8.482, 4.642, 6.595], ["Cu", 6.132, 1.31, 7.759], ["Al", 2.278, 3.099, 7.983], ["Al", 3.78, 0.451, 8.291], ["Al", 6.97, 3.639, 8.386], ["Al", 0.777, 0.962, 8.742], ["Cu", 4.623, 2.801, 8.904], ["Cu", 3.097, 4.227, 10.14], ["Al", 6.112, 1.3, 10.313], ["Al", 0.751, 3.377, 10.607], ["Al", 3.113, 1.763, 10.661], ["Al", 5.427, 3.983, 11.063], ["Cu", 0.784, 0.922, 11.352], ["Cu", 6.858, 2.475, 12.433], ["Al", 3.136, 4.224, 12.736], ["Al", 7.692, 4.753, 12.924], ["Al", 4.517, 1.831, 12.921], ["Al", 1.238, 1.825, 13.615], ["Cu", 5.417, 4.311, 13.674], ["C", 3.054, 2.735, 14.181], ["Cu", 7.084, 3.077, 14.875], ["Al", 3.194, 0.964, 15.16], ["Al", 1.756, 3.902, 15.366], ["Al", 6.118, 0.714, 15.537], ["Al", 4.607, 3.208, 15.79], ["Cu", 0.754, 1.545, 16.103], ["Cu", 2.261, 0.072, 17.229], ["Al", 6.978, 3.132, 17.438], ["Al", 4.591, 0.949, 17.778], ["Al", 2.233, 2.569, 17.888], ["Al", 7.606, 0.458, 18.206], ["Cu", 4.607, 3.423, 18.351], ["Cu", 6.075, 1.978, 19.554], ["Al", 2.258, 0.165, 19.774], ["Al", 0.729, 2.851, 20.091], ["Al", 6.078, 4.446, 20.213], ["Al", 3.733, 2.303, 20.504], ["Cu", 7.584, 0.524, 20.732], ["Cu", 2.237, 3.842, 21.886], ["Al", 6.077, 2.057, 22.108], ["Al", 4.579, 4.708, 22.433], ["Al", 1.393, 1.516, 22.541], ["Al", 7.576, 4.189, 22.852], ["Cu", 3.731, 2.383, 23.07]], "upper_crystal": {"fills_the_heights_above_A": 23.651, "vectors_A": [[-0.8445, -4.8015, 0.0], [7.6847, 0.0, 0.0], [3.8423, 1.8753, 2.3425]], "atoms_A": [["Cu", -0.111, 0.503, 20.723], ["Cu", 1.388, -0.96, 21.894], ["Al", -3.95, -0.097, 22.427], ["Al", 1.385, 1.516, 22.532], ["Al", -1.606, 2.047, 22.107], ["Al", -0.958, -0.628, 22.853]]}}, "notes_on_the_results": {"doubts": ["Its disturbed atoms lie in separate layers, or spread over more than 9 Å, so it may include a fault beside the named boundary, and its values are those of the whole."]}, "run_times": ["r²SCAN relaxation between two leads, in our DFT code (84 atoms): 11 s on one H200.", "r²SCAN relaxation of a bicrystal and its third vector, in our DFT code, 2 runs (144 to 145 atoms): 108 to 131 s each on 32 vCPUs (AMD EPYC 9755, Intel Xeon).", "r²SCAN relaxation between two leads, in our DFT code, 2 runs (85 to 169 atoms): 134 to 443 s each on 32 vCPUs (Intel Xeon).", "r²SCAN transmission in our DFT code (241 atoms): 272 s on one H100.", "PBEsol transmission in our DFT code, 2 runs (120 to 241 atoms): 103 to 212 s each on one H100.", "LAK transmission in our DFT code (241 atoms): 347 s on one H100.", "r²SCAN transmission in our DFT code, 2 runs (120 to 121 atoms): 2,317 to 2,576 s each on 32 vCPUs (AMD EPYC 9755, Intel Xeon).", "LAK transmission in our DFT code, 2 runs (120 to 121 atoms): 1,526 to 3,036 s each on 32 vCPUs (AMD EPYC, AMD EPYC 9755).", "r²SCAN relaxation of a bicrystal and its third vector, in our DFT code, 2 runs (72 to 73 atoms): 87 to 234 s each on 16 vCPUs (Intel Xeon).", "PBEsol transmission in our DFT code (121 atoms): 2,509 s on 32 vCPUs (Intel Xeon)."]}